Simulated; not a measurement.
{"formula": "Pt", "space_group": "Fm-3m", "property": "relaxed structure and formation energy", "method": {"name": "r²SCAN", "program": "dft", "known_error": "On elements in our tests, it missed measured volumes by 1.5% on average."}, "notes": ["A learned potential took the relaxation's first steps, and DFT finished it. No distortion of lower symmetry was looked for, except any that an order of spins or orbitals brings, so the crystal may be unstable against one.", "The hull is built from a list of measured and predicted phases of these elements, in the same method. Most of those were relaxed by a learned potential and then loosely by DFT, which in a few left the potential's cell as it was.", "In our tests the cohesive energies of 22 transition metals missed by 0.4 eV per atom on average, and a compound carries its elements' errors in proportion.", "The states at the Fermi level are averaged over about 0.1 eV.", "The formation energy is relative to fcc Pt."], "caution": "Some of these results are doubtful; see the notes after them.", "structure": {"cell": {"a": 3.94}, "sites": [["Pt", "4a", 0, 0, 0]], "relaxed_in": "r²SCAN", "before_relaxation": {"source": "a measured one from the Crystallography Open Database", "space_group": "Fm-3m", "cell": {"a": 3.922}, "sites": [["Pt", "4a", 0, 0, 0]]}}, "values": {"formation_energy_eV_per_atom": 0.0, "energy_above_hull_meV_per_atom": 0, "cohesive_energy_eV_per_atom": 5.68, "band_gap_eV": 0.0, "states_at_fermi_level_per_eV_per_atom": 1.92, "unenhanced_sommerfeld_coefficient_mJ_per_K2_per_mol_of_atoms": 4.52, "density_g_per_cm3": 21.19, "volume_Å3_per_atom": 15.29, "magnetic_order": "none", "band_gap_with_spin_orbit_eV": 0.0, "states_at_fermi_level_with_spin_orbit_per_eV_per_atom": 1.7, "dimensions_of_bonding": 3, "is_polar": false, "nearest_neighbours_Å": {"Pt–Pt": 2.79}, "neighbours": {"Pt": "12 Pt at 2.79 Å [cuboctahedron]"}}, "measured": ["Measured at an unlisted temperature: a = 3.922 Å (Ochi et al., Inorganic Chemistry, 2013; COD 4334349). The relaxed volume is 1.4% larger.", "The measured cohesive energy is 5.87 eV per atom, with the zero-point energy taken out (quoted by Jana and Śmiga, arXiv:2611.38481, 2026).", "Measurements find no magnetic order, at any temperature (quoted by Finazzi et al., Scientific Reports, 2018).", "The measured positron lifetime in the perfect crystal is 99 ps, the shortest of the measured bulk lifetimes (assessed by Kuriplach and Barbiellini, arXiv:1308.5808, 2013).", "The measured bulk modulus is 274.1 GPa, an isothermal modulus, at room temperature, by inelastic x-ray scattering, on a single crystal (Kamada et al., Comptes Rendus Géoscience, 2019).", "The measured isotropic shear modulus is 63.7 GPa, a Voigt–Reuss–Hill average, at room temperature, by inelastic x-ray scattering, on a single crystal (Kamada et al., Comptes Rendus Géoscience, 2019).", "The measured isotropic Young's modulus is 169 GPa, at room temperature, by mechanical resonance, on an undeformed specimen of 99.99% purity (Merker et al., 2001).", "The measured isotropic Poisson's ratio is 0.38, at room temperature (quoted by Wikipedia).", "The measured longitudinal speed of sound is 4.08 km/s (quoted by Marsh, LASL Shock Hugoniot Data, 1980).", "The measured transverse speed of sound is 1.67 km/s, at 298 K (quoted by Sanditov, Physics of the Solid State, 2022).", "The measured Debye temperature is 235 K, from the heat capacity (assessed by Furukawa et al., Journal of Physical and Chemical Reference Data, 1974).", "The measured melting point is 2042 K (assessed by Stimson, Journal of Research of the National Bureau of Standards A: Physics and Chemistry, 1961).", "The measured heat capacity is 25.9 J/(K·mol of atoms), at 298 K (quoted by the CRC Handbook of Chemistry and Physics, 2000).", "The measured standard entropy is 41.6 J/(K·mol of atoms), at 298 K (quoted by the CRC Handbook of Chemistry and Physics, 2000).", "The measured linear thermal expansion is 8.86 × 10⁻⁶/K, at 273 K, by interferometric dilatometry (quoted by Schooley, Journal of Research of the National Institute of Standards and Technology, 1990).", "The measured resistivity is 10.5 μΩ cm, at 293 K (quoted by Wikipedia).", "The measured Sommerfeld coefficient is 6.55 mJ/K² per mole of formula units, from measured heat capacities (assessed by Furukawa et al., Journal of Physical and Chemical Reference Data, 1974).", "The measured work function is 5.65 eV, by photoelectric or contact-potential measurements, on a polycrystal (quoted by Nedrygailov et al., Scientific Reports, 2019).", "The measured work function is 5.75 ± 0.13 eV, on the (100) face (quoted by Patra et al., arXiv:1702.08515, 2017).", "The measured work function is 5.53 ± 0.13 eV, on the (110) face (quoted by Patra et al., arXiv:1702.08515, 2017).", "The measured work function is 5.91 eV, on the (111) face (quoted by Patra et al., arXiv:1702.08515, 2017).", "The measured work function is 5.12 eV, on the (331) face, on a single crystal (quoted by Tran et al., arXiv:1902.07811, 2019).", "The measured heat of fusion is 22.17 kJ per mole of atoms (quoted by Wikipedia).", "The measured formation enthalpy of a vacancy is 1.35 eV, by positron annihilation (quoted from Kraftmakher's compilation).", "The measured mean surface energy is 2.49 J/m², by extrapolating the liquid's surface tension to 0 K (quoted by Dannenberg et al., arXiv:0909.0420, 2009).", "The measured elastic constants are C₁₁ = 348.7 GPa and C₁₂ = 245.8 GPa, at room temperature, by inelastic x-ray scattering, on a single crystal (Kamada et al., Comptes Rendus Géoscience, 2019).", "The measured elastic constant C₄₄ is 77 GPa, extrapolated to 0 K (quoted by Beckstein et al., arXiv:cond-mat/0008200, 2000).", "Zero-point motion, which a calculated cohesive energy leaves out, lowers the real one.", "Measured: Sommerfeld coefficient 6.49 mJ/(K²·mol of atoms) (fcc).", "Measured: Sommerfeld coefficient 6.69 mJ/(K²·mol of atoms) (low temperature).", "Measured: Sommerfeld coefficient 6.724 mJ/(K²·mol of atoms).", "Measured: band gap 0 eV (a metal, no gap).", "Measured: cohesive energy 5.85 eV per atom (298 K).", "Measured: cohesive energy 565.7 kJ/mol (heat of sublimation).", "Measured: cohesive energy 5.84 eV per atom (tabulated as surface binding energy, taken equal to cohesive energy).", "Measured: density 21.45 g/cm³ (pure).", "Measured: density 21450 kg/m³, or 21.45 g/cm³ (cubic, 293 K).", "Measured: density 21.4 g/cm³ (fcc, 293 K).", "Measured: volume 15.09 Å³/atom (diffraction).", "Measured: volume 15.08 Å³/atom (diffraction)."], "notes_on_the_results": {"notes": ["The values with spin–orbit coupling rest on a further run, with no atom moved. All the others leave it out. The coupling's change in the states at the Fermi level is so large that it may come from a sharp peak in the density of states, and is then unreliable.", "Learned potentials relaxed some other structures of this formula and put them higher, and DFT didn't calculate them, so one may still be lower. The nearest are in space groups P6_3/mmc and Im-3m, and are estimated to lie about 55 and 95 meV per atom higher.", "The relaxed crystal is itself among the listed phases, one from the Materials Project, and the Materials Project or the COD lists a sample in its space group.", "No lower state came from starting with parallel or opposed spins."]}, "run_times": {"relaxation_and_ground_state": ["r²SCAN single point, 6 runs: from 1 s (1 atom, 15×15×15 k-mesh, light settings) to 12 s (2 atoms, 1,728 k-points, spin-polarised, light settings) on 4 vCPUs (Intel Xeon), summing to 32 s.", "r²SCAN relaxation, 2 runs (1 atom): 5 s (18×18×18 k-mesh, 5 steps) and 8 s (24×24×24 k-mesh, 4 steps) on 4 vCPUs (Intel Xeon).", "r²SCAN single point with band energies (1 atom, 14×14×14 k-mesh, bands at 376 k-points): 2 s on 4 vCPUs (Intel Xeon).", "r²SCAN single point with density of states (1 atom, 21×21×21 k-mesh): 3 s on 4 vCPUs (Intel Xeon).", "r²SCAN+SOC single point with density of states (1 atom, 21×21×21 k-mesh): 9 s on 4 vCPUs (Intel Xeon).", "Together these used 3.9 vCPU-minutes."]}}